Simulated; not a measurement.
{"formula": "ScNi4P2", "space_group": "P4_2/mnm", "property": "optical response and colour of a metal", "method": {"name": "r²SCAN", "program": "dft", "known_error": "In our tests on 21 metals, its reflectance near 633 nm missed the measured one by 4 percentage points in the median, but by 19 to 28 in copper, TiN and AuAl₂, and in an earlier test by 38 in VN."}, "notes": ["The spectrum is that of independent particles, without local fields or spin–orbit coupling. The free electrons' damping isn't calculated, but taken as 0.1 eV. The transitions between bands are smeared by 0.1 eV, and their lifetimes, which would smooth peaks and dips, are left out.", "A reflectance is a flat surface's at normal incidence, and the colour is that of its mirror reflection in daylight. They and ε are means over polarisations. The film is free-standing and has that mean ε, and the sunlight is AM1.5G. The sphere is far smaller than the wavelength, and a value for a range is a mean over photon energy.", "The lowest plasmon is taken as the first energy at which ε₁ rises through zero with an ε₂ under 2, or under 5 if that zero is sharp. The strongest peak of energy loss can lie far higher. Over 8 eV ε₁ often grazes zero, so the plasmon can be many eV wide, and another zero could have counted. Its energy hasn't been tested against measurement."], "values": {"unscreened_plasma_energy_of_free_electrons_eV": 2.92, "least_unscreened_plasma_energy_over_polarisations_eV": 2.68, "polarisation_of_plasmon_and_onset": "along c", "lowest_plasmon_eV": 19.49, "interband_onset_eV": null, "reflectance_percent": {"450 nm": 42, "550 nm": 42, "633 nm": 55, "650 nm": 57}, "permittivity_at_633_nm": {"ε1": -4.4, "ε2": 12}, "interband_ε2": {"0.5 eV": 103, "0.75 eV": 60, "1 eV": 35, "1.25 eV": 24, "1.5 eV": 21, "2 eV": 12, "3 eV": 11, "5 eV": 6.8}, "plasmonic_quality_−ε1/ε2_at_633_nm": 0.36, "colour_CIELAB": {"L*": 73, "a*": 6, "b*": 4, "C*": 7}, "sunlight_absorbed_by_an_opaque_piece_percent": 42, "daylight_through_a_10_nm_film_percent": 38, "width_of_hyperbolic_range_eV": 0.0, "absorption_of_a_small_sphere_in_water_um2_per_um3": {"400 to 700 nm": 20, "700 to 1350 nm": 6.0}, "mean_interband_ε2_from_800_to_2500_nm": 43}, "structure": {"cell": {"a": 6.916, "c": 3.517}, "sites": [["Sc", "2a", 0, 0, 0], ["Ni", "8i", 0.1678, 0.5816, 0], ["P", "4f", 0.2791, 0.2791, 0]], "relaxed_in": "r²SCAN", "starting_structure": "a calculated one, made by putting other elements into a structure from the Materials Project or the Crystallography Open Database and relaxing it with the learned potential PET-OMat"}, "ground_state": {"method": "r²SCAN", "program": "dft", "energy_above_hull_meV_per_atom": 0, "magnetic_order": "none"}, "notes_on_the_results": {"notes": ["The free electrons' plasma energy is 2.92 eV (2.7 across c and 3.4 along c). The plasmon is given for light polarised along c, where the crystal conducts best. That polarisation's ε₁ first rises through zero at 2.30 eV, but with an ε₂ of 9.5 that is too damped to count as a plasmon. The lowest zero that is sharp, or has little loss, is the plasmon at 19.49 eV.", "For light polarised along c, the ε₂ of the transitions between bands is already over 1 at 0.3 eV, the lowest energy that is looked at, so no onset is given. A clear window, in which it stays under 1 just above the plasmon, is looked for only where the plasmon lies under 5 eV.", "At 633 nm, depending on the polarisation, it reflects 53% across c and 59% along c, a contrast of 6 points.", "The absorption of a small sphere of it in water has no strong, clear peak between 0.5 and 5 eV, but rises to 47 μm² per μm³ by 5 eV. The sphere's plasmon needs ε₁ near −3.5 and a small ε₂.", "From 5.91 eV to 6.63 eV, ε₁ is negative for one polarisation and positive for another, and that is the widest of several such stretches. But to count as hyperbolic it has to be larger in size than ε₂ in both, and no such range is 0.05 eV wide. Within that stretch it comes nearest at 6.16 eV, where ε is 1.0 + 7.0i across c and −1.1 + 7.9i along c."]}, "run_times": {"this_property": ["r²SCAN single point with independent-particle optics (14 atoms, 350 k-points, 175-point k-mesh for the optics, 201 bands, k·p interpolation between the k-points): 2.0 min on 4 vCPUs (AMD EPYC)."]}}